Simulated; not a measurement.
{"formula": "SrTeO4", "space_group": "P2/c", "property": "orbital make-up of the electronic states", "method": {"name": "r²SCAN, with Löwdin's projections of the states", "program": "our DFT code", "known_error": "In our tests on 61 crystals, our DFT code and VASP agreed within 0.05 eV on a centre and 1 point on a share nine times in ten, but another choice of orbitals often changes a share by 10 to 60% of itself, and typically moves a centre by 0.1 eV, or by 0.3 for an early metal's d and 0.7 for a metal's p."}, "notes": ["Our DFT code projects the states on free atoms' orbitals, made orthogonal by Löwdin's method, and our own script averages over energy, so counts and shares are approximate.", "A shell's centre is the mean energy of the middle 80% of its filled states, over all its element's atoms, and its marks are the means around their 10% and 90% points. Its count includes its share of the bonds, so a formally empty shell has one too.", "What a shell has below the lowest energy that is counted, as in the 2s bands of N, O and F, is left out, so its count can be short.", "Energies are from the valence-band top, and states are counted down to −12 eV, or −17 for Te 5s. A shell may have gaps between its marks, so its centre is a mean and needn't be a level. Weight in a distant band can pull a mark far out, and the centre too.", "The shares of the highest filled and the lowest empty state are means over any states that are degenerate with them. Those within 0.3 eV can differ, since a flatter band nearby can outweigh that state.", "The rest of the states lies in shells that aren't named, such as most elements' outer s, or in no orbital, as between the atoms. Most metals' empty p shells aren't projected on, so their neighbours' counts and shares take in part of that weight.", "The empty d shell of Sr is projected on for the shares, and not for the counts.", "The d shell of Sr is wide enough to take in part of the neighbours' states, so its weight in the filled states can be too high.", "These states are calculated without spin–orbit coupling, which would split Te 5p.", "The remaining notes are on the crystal's structure and ground state.", "The gap in r²SCAN is typically 20 to 30% too narrow, by our tests."], "structure": {"cell": {"a": 5.471, "b": 6.084, "c": 5.274, "beta": 93.17}, "sites": [["Sr", "2e", 0, 0.1851, 0.25], ["Te", "2f", 0.5, 0.6529, 0.25], ["O", "4g", 0.2623, 0.1499, 0.6396], ["O", "4g", 0.3123, 0.4122, 0.0564]], "relaxed_in": "r²SCAN", "starting_structure": "a guess, made by putting other elements into another crystal's structure, and relaxing or resizing it with learned potentials"}, "values": {"filled_shells": {"Te 5s": {"electrons_per_atom": 0.7, "centre_eV": -9.43, "lower_mark_eV": -11.0, "upper_mark_eV": -7.8}, "Te 5p": {"electrons_per_atom": 1.3, "centre_eV": -5.18, "lower_mark_eV": -6.8, "upper_mark_eV": -3.1}, "O 2p": {"electrons_per_atom": 5.1, "centre_eV": -2.19, "lower_mark_eV": -5.7, "upper_mark_eV": -0.5}}, "shares_within_0.3_eV_of_the_valence_band_top_percent": {"O 2p": 97, "Sr 4d": 1, "the rest": 2}, "shares_within_0.3_eV_of_the_conduction_band_bottom_percent": {"O 2p": 39, "Te 5s": 27, "Sr 4d": 1, "Te 5p": 1, "the rest": 32}, "shares_of_the_highest_filled_state_percent": {"O 2p": 98, "the rest": 2}, "shares_of_the_lowest_empty_state_percent": {"O 2p": 36, "Te 5s": 25, "Te 5p": 1, "Sr 4d": 1, "the rest": 38}}, "ground_state": {"method": "r²SCAN", "program": "our DFT code", "energy_above_hull_meV_per_atom": 69, "magnetic_order": "none"}, "notes_on_the_results": {"notes": ["The remaining notes are on the crystal's structure and ground state.", "The crystal lies 69 meV per atom above another structure of this formula, a measured one (COD 2020520) in space group Pbcn."]}, "run_times": {"this_property": ["Our DFT code, r²SCAN single point with density of states, 2 runs (12 atoms, 100 k-points, 990-point k-mesh for the density of states): 16 to 22 s each on 16 vCPUs (AMD EPYC).", "Of these, the runs added for the analysis of the shells (methods run: r²SCAN) used 5.9 vCPU-minutes.", "Of these, the runs added for the analysis of the band edges (methods run: r²SCAN) used 4.3 vCPU-minutes.", "A calculation may also rest on runs that weren't added for it."]}}